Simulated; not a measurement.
{"title": "Solution and diffusion of C in amorphous TaC", "host": "amorphous TaC", "guest": "C", "method": "Plane-wave PAW DFT in VASP 6.6.1, as means over periodic cells of 100 to 120 atoms that learned potentials quenched. The learned potential PET-MAD-S 1.6 mapped the guest's sites and hops. r²SCAN chose among them, and relaxed the lowest site and the highest saddle. PBEsol and RPBE are single points on those structures, scaled to their own volumes of the host, and may themselves prefer others. The searches, relaxations and vibrations used 400 eV, the k-point (¼, ¼, ¼), Gaussian smearing of 0.15 eV and, for most elements, cheaper PAW files. The final single points used 500 eV, a shifted 2×2×2 mesh and smearing of 0.1 eV, extrapolated to none, with the files C_GW_new, Ta_pv. Atoms were moved without spin. r²SCAN's final run was repeated from starting moments for the glass alone, and for another structure if that or a rough test of its own gained over 0.01 eV. The lower counts, and the other methods have no spin. r²SCAN favours moments, so a few μB in a cell needn't mean that the real glass is magnetic. The potential's own forces on the glass alone were subtracted from it, and we added weak springs against the glass's rearrangements, which it puts too low. Sites and tops were ranked by DFT's single points, less the potential's estimate of their further relaxation, and it also chose the steps of DFT's relaxations. The highest saddle was converged on DFT's forces, has a negative curvature along its mode, and was relaxed to both sides. The energies of the other sites and tops are r²SCAN's single points at structures that the potential relaxed, and so are too high, and can lie over the converged saddle. The chain's neighbours and jumps are all the potential's, and its sample of places is spread evenly over the potential's ranking.", "lab_check": "This sort of case hasn't been checked against measurements. For H in metallic glasses, the same calculation mostly gave barriers that were too high, by 30 to 80%, and too low a D.", "known_errors": "Six cells with H, O or F were repeated in r²SCAN in four ways: on a 3×3×3 mesh, at 600 eV with more exact PAW files, relaxed on the final settings, and in a second program (our DFT code). The activation energy of diffusion moved by at most 0.08 eV or 6%, and the solution energy by at most 0.03 eV or 14% for H, and 0.11 eV or 3% for O and F. The search can err by more. A harder map, from another seed, changed neither energy in three cells with H. In six with O or F it left the solution energy alone, and changed the activation energy by −7 to +3%, or once by −13% through a fall of the glass's own. In three with Cl it moved the solution energy by −0.9 to +0.2 eV (up to 70%), and the activation energy by −8 to +39%. Relaxing four more sites in DFT gave a lower total energy in 2 of 12 cells with O or F, by 8 and 24% of the activation energy, perhaps through falls of the glass's own. No other guest had these tests. They came before a further search, with the guest in each host atom's place, which a cell names if it had it. Between the cells of one glass, the activation energy of diffusion has a standard deviation of about 15%. The solution energy's is 0.06 eV for H in alloys and 0.2 eV in nitrides and carbides (of a typical 0.4 eV), 0.2 to 0.3 eV for N, O and F (about 10%), 0.3 to 0.4 eV for B, C and Cl (35 to 50%), and 0.2, 0.45 and 0.7 eV for He, S and Ar (about 20%). Br's is 0.7 eV, as large as its typical value. A smaller difference between two hosts may be chance.", "the_host": {"cells": "3 periodic cells with no surface, chosen from four or five for a low energy and no strong Bragg peak, though so small a cell can be partly ordered or demixed. Learned potentials quenched them from the melt (NEP89, under 1 GPa, at about 800 K/ps; PET-MAD-S 1.6 at about 400 K/ps). The learned PET-MAD-S 1.6 annealed each briefly and kept whichever of 440 or more local disturbances, swaps of unlike atoms among them, lowered it, and r²SCAN relaxed it to about zero stress, in our DFT code, which also gave its density and modulus. Such a glass can still settle further, and a deposited film can be more porous, less pure or crystalline.", "atoms_in_a_cell": {"C": 56, "Ta": 56}, "density_g_cm3": 13.17, "rough_bulk_modulus_GPa": 240.0}, "definitions": "The guest is one added, neutral atom in a cell of fixed size. No atom is taken out, so a slow reaction with the film could end lower. Its solution energy is that of the lowest site found, over the glass and one atom's share of diamond, in the same method. The activation energy of permeation is that of the highest saddle on the lowest chain of hops found that repeats without end, in whichever direction is easiest, from the same zero, and can be negative. That of diffusion is the difference of the two. Both are for a dilute guest that has found the lowest site, with no pores, surfaces or other guests, and none of the three includes vibrations. A chain restores the glass once in each period, so any easier way that leaves it changed, as by trading places with its atoms, is missed. Sites at which the potential shows that the glass has had a fall of its own aren't used. Where DFT still finds that the glass's moves at the site or the saddle lower it without the guest, that energy counts from the lower glass. The guest's own damage can hide such a fall, and none is taken out of the total energies of the chain and the other places. Vibrations are the guest's own, harmonic, with the host held, and at the saddle the two highest count. All three can be real there, since the unstable mode also moves the host. A zero-point term is to be added to its energy. D can be off by several orders of magnitude, and by most when cold. It's the chain's mean squared jump times the quantum harmonic rate from the lowest site over the highest saddle, with no tunnelling, no other sites filled and no other saddles. Its mean over the cells is geometric. A partial volume comes from the rise in pressure and the host's rough bulk modulus, and so does the estimated change at a relaxed volume, which isn't included in any value. Neighbours are at most 15% farther than the nearest atom, or 28% once each distance is divided by the sum of the two covalent radii. atoms_near gives the x, y and z from the guest, in Å, of the atoms within 3.4 Å. Charges are Bader's.", "means_over_the_cells": {"solution_energy_eV": {"r²SCAN": -0.41, "PBEsol": -0.36, "RPBE": -0.3}, "activation_energy_of_permeation_eV": {"r²SCAN": 2.82, "PBEsol": 2.75, "RPBE": 2.66}, "activation_energy_of_diffusion_eV": {"r²SCAN": 3.24, "PBEsol": 3.11, "RPBE": 2.96}, "zero-point_terms_eV": {"r²SCAN": {"activation_energy_of_diffusion": 0.0}}, "log10_of_D_in_m²_per_s": {"25 °C": {"r²SCAN": -61.7, "PBEsol": -59.6, "RPBE": -57.0, "spread": 4.7}, "100 °C": {"r²SCAN": -50.7, "PBEsol": -49.0, "RPBE": -46.9, "spread": 3.8}, "400 °C": {"r²SCAN": -31.1, "PBEsol": -30.2, "RPBE": -29.1, "spread": 2.1}}}, "methods_agree_on_the_sign_of": {"solution_energy": true, "activation_energy_of_permeation": true}, "methods'_spread_as_a_%_of_the_activation_energy_of_diffusion": 9, "by_cell": {"cell 1": {"search": "On the potential, 220 starts, 100 shakes of the lower sites and 793 rough paths gave sites at 157 places over 1 Å apart, and 56 saddles. No saddles were found to join 24 of the paths that were refined, which count by their highest points. Of its 265 minima, 10 weren't used, as the glass there had made a move that, on the potential, also lowers it without the guest.", "solution_energy_eV": {"r²SCAN": -1.05, "PBEsol": -0.91, "RPBE": -0.86}, "activation_energy_of_permeation_eV": {"r²SCAN": 2.78, "PBEsol": 2.77, "RPBE": 2.63}, "activation_energy_of_diffusion_eV": {"r²SCAN": 3.83, "PBEsol": 3.68, "RPBE": 3.49}, "r²SCAN": {"lowest_site": {"neighbours_Å": "Ta 2.13, Ta 2.15, Ta 2.19, Ta 2.20, Ta 2.36", "charge_e": -1.66, "cell's_moment_μB": {"with_the_guest": 0.0, "glass_alone": 0.0}, "wavenumbers_per_cm": "487, 574, 646", "partial_volume_Å³": 3.5, "estimated_change_at_a_relaxed_volume_eV": -0.02, "host's_largest_move_Å": "C 2.07", "without_the_guest": "the glass relaxes to another state, at -0.23 eV on the searches' settings", "atoms_near": "Ta -1.67 -1.16 -0.64; Ta -0.39 1.63 -1.35; Ta 1.67 -1.09 -0.91; Ta -1.24 0.89 1.58; Ta 1.59 -0.06 1.75; C 1.26 -2.11 1.07; C -1.63 0.06 -2.40; C -0.69 2.78 0.48; C 2.98 0.51 -0.09; C -3.08 -0.11 0.33; C -0.12 -0.19 3.17; Ta -0.52 -2.12 2.30; C 1.07 1.04 -2.91; C 2.69 -1.90 0.81"}, "highest_saddle": {"neighbours_Å": "C 1.46, Ta 2.01, Ta 2.04, Ta 2.11", "charge_e": -1.02, "cell's_moment_μB": {"with_the_guest": 0.0, "glass_alone": 0.0}, "wavenumbers_per_cm": "240, 782, 826", "partial_volume_Å³": 8.4, "estimated_change_at_a_relaxed_volume_eV": -0.08, "host's_largest_move_Å": "C 0.37", "without_the_guest": "the glass relaxes back", "atoms_near": "C -0.75 -1.18 0.40; Ta -0.77 0.65 1.74; Ta 1.28 -1.42 -0.70; Ta -0.42 1.27 -1.63; C -1.93 1.63 0.24; C 1.71 0.39 -2.01; Ta -1.60 -1.99 -1.52; Ta 0.03 -2.25 2.08; C -1.06 -0.55 -2.85; C 2.04 -2.18 1.12; Ta 3.01 1.08 -0.43; C 0.27 -0.44 3.21; Ta 2.39 -0.27 2.27; Ta -2.86 -1.43 1.07"}, "total_energies_over_the_lowest_site's_on_the_searches'_settings_eV": {"an_even_sample_of_the_places": [["1 C, 4 Ta", 1.79], ["1 C, 4 Ta", 2.42], ["1 C, 4 Ta", 2.72], ["1 C, 4 Ta", 3.42], ["1 C, 5 Ta", 3.3], ["2 C, 3 Ta", 4.33], ["2 C, 4 Ta", 4.12], ["1 C, 4 Ta", 4.75], ["2 C, 3 Ta", 4.53], ["1 C, 5 Ta", 5.24]], "one_period_of_the_chain": [{"from": "5 Ta", "site_eV": 0.99, "jump_Å": 2.4, "through": "1 C, 3 Ta", "converged_saddle_eV": 4.2}, {"from": "1 C, 4 Ta", "site_eV": 3.68, "jump_Å": 0.7, "through": "1 C, 4 Ta", "top_eV": 3.74}, {"from": "2 C, 3 Ta", "site_eV": 3.72, "jump_Å": 1.4, "through": "2 C, 4 Ta", "top_eV": 4.3}, {"from": "3 C, 4 Ta", "site_eV": 3.85, "jump_Å": 1.1, "through": "2 C, 4 Ta", "top_eV": 4.03}, {"from": "2 C, 4 Ta", "site_eV": 2.48, "jump_Å": 0.9, "through": "1 C, 5 Ta", "top_eV": 3.6}, {"from": "1 C, 4 Ta", "site_eV": 3.44, "jump_Å": 0.9, "through": "1 C, 3 Ta", "top_eV": 3.78}, {"from": "2 C, 3 Ta", "site_eV": 3.55, "jump_Å": 3.1, "through": "1 C, 3 Ta", "rough_path's_top_eV": 4.28}, {"from": "1 C, 4 Ta", "site_eV": 2.48, "jump_Å": 1.2, "through": "1 C, 5 Ta", "rough_path's_top_eV": 3.05}, {"from": "4 Ta", "site_eV": 2.24, "jump_Å": 0.2, "through": "4 Ta", "top_eV": 2.56}, {"from": "5 Ta", "site_eV": 1.55, "jump_Å": 0.0, "through": "5 Ta", "top_eV": 1.61}, {"from": "5 Ta", "site_eV": 1.29, "jump_Å": 1.2, "through": "5 Ta", "rough_path's_top_eV": 1.97}, {"from": "1 C, 5 Ta", "site_eV": 1.93, "jump_Å": 1.7, "through": "1 C, 3 Ta", "top_eV": 3.07}, {"from": "1 C, 4 Ta", "site_eV": 2.73, "jump_Å": 0.8, "through": "1 C, 4 Ta", "top_eV": 2.65}, {"from": "1 C, 4 Ta", "site_eV": 2.5, "jump_Å": 0.4, "through": "1 C, 4 Ta", "top_eV": 2.6}, {"from": "1 C, 4 Ta", "site_eV": 2.79, "jump_Å": 0.8, "through": "1 C, 4 Ta", "top_eV": 2.84}, {"from": "1 C, 5 Ta", "site_eV": 2.65, "jump_Å": 0.7, "through": "1 C, 5 Ta", "top_eV": 3.14}, {"from": "2 C, 5 Ta", "site_eV": 3.01, "jump_Å": 1.0, "through": "1 C, 5 Ta", "top_eV": 3.04}, {"from": "1 C, 5 Ta", "site_eV": 2.52, "jump_Å": 1.5, "through": "1 C, 4 Ta", "top_eV": 2.97}, {"from": "2 C, 5 Ta", "site_eV": 2.49, "jump_Å": 0.5, "through": "1 C, 5 Ta", "rough_path's_top_eV": 2.5}, {"from": "1 C, 5 Ta", "site_eV": 1.78, "jump_Å": 0.1, "through": "1 C, 5 Ta", "top_eV": 1.83}, {"from": "1 C, 5 Ta", "site_eV": 1.8, "jump_Å": 1.4, "through": "1 C, 4 Ta", "top_eV": 3.46}, {"from": "1 C, 4 Ta", "site_eV": 3.39, "jump_Å": 0.8, "through": "1 C, 5 Ta", "top_eV": 3.72}, {"from": "1 C, 5 Ta", "site_eV": 3.8, "jump_Å": 0.9, "through": "1 C, 5 Ta", "top_eV": 3.74}, {"from": "1 C, 4 Ta", "site_eV": 1.79, "jump_Å": 0.1, "through": "1 C, 4 Ta", "top_eV": 2.08}, {"from": "1 C, 4 Ta", "site_eV": 1.96, "jump_Å": 1.8, "through": "1 C, 3 Ta", "top_eV": 2.78}, {"from": "5 Ta", "site_eV": 1.12, "jump_Å": 1.1, "through": "1 C, 4 Ta", "top_eV": 3.49}, {"from": "1 C, 3 Ta", "site_eV": 3.57, "jump_Å": 1.6, "through": "1 C, 4 Ta", "rough_path's_top_eV": 3.92}, {"from": "1 C, 5 Ta", "site_eV": 3.2, "jump_Å": 1.6, "through": "2 C, 5 Ta", "rough_path's_top_eV": 3.85}, {"from": "1 C, 5 Ta", "site_eV": 2.66, "jump_Å": 1.6, "through": "1 C, 5 Ta", "top_eV": 3.99}, {"from": "1 C, 5 Ta", "site_eV": 3.99, "jump_Å": 0.7, "through": "1 C, 5 Ta", "top_eV": 3.94}, {"from": "2 C, 4 Ta", "site_eV": 3.2, "jump_Å": 0.8, "through": "1 C, 4 Ta", "top_eV": 3.54}, {"from": "1 C, 3 Ta", "site_eV": 2.76, "jump_Å": 0.3, "through": "1 C, 3 Ta", "top_eV": 3.18}, {"from": "1 C, 5 Ta", "site_eV": 2.64, "jump_Å": 2.2, "through": "1 C, 4 Ta", "rough_path's_top_eV": 2.78}, {"from": "5 Ta", "site_eV": 1.35, "jump_Å": 0.0, "through": "5 Ta", "top_eV": 1.37}]}}}, "cell 2": {"search": "On the potential, 220 starts, 100 shakes of the lower sites and 614 rough paths gave sites at 164 places over 1 Å apart, and 93 saddles. No saddles were found to join 22 of the paths that were refined, which count by their highest points.", "solution_energy_eV": {"r²SCAN": -0.08, "PBEsol": -0.05, "RPBE": -0.03}, "activation_energy_of_permeation_eV": {"r²SCAN": 2.83, "PBEsol": 2.71, "RPBE": 2.64}, "activation_energy_of_diffusion_eV": {"r²SCAN": 2.91, "PBEsol": 2.76, "RPBE": 2.67}, "r²SCAN": {"lowest_site": {"neighbours_Å": "Ta 2.04, Ta 2.11, Ta 2.23, Ta 2.25, Ta 2.28", "charge_e": -1.76, "cell's_moment_μB": {"with_the_guest": 0.0, "glass_alone": 0.0}, "wavenumbers_per_cm": "426, 557, 825", "partial_volume_Å³": 3.9, "estimated_change_at_a_relaxed_volume_eV": -0.03, "host's_largest_move_Å": "C 0.40", "without_the_guest": "the glass relaxes back", "atoms_near": "Ta 1.67 0.59 1.02; Ta -1.85 -0.54 -0.86; Ta 0.36 1.67 -1.43; Ta -0.28 -1.94 1.11; Ta 1.31 -1.12 -1.49; C -0.44 -2.33 -1.13; C -2.81 0.91 0.44; C -1.53 0.96 -2.42; Ta -1.48 1.99 1.85; C 3.01 -0.72 -0.27; C 0.61 1.59 2.64; C 2.20 2.30 -0.34; C 1.53 0.70 -2.77"}, "highest_saddle": {"neighbours_Å": "C 1.39, Ta 2.02, Ta 2.05, Ta 2.31", "charge_e": -0.97, "cell's_moment_μB": {"with_the_guest": 0.0, "glass_alone": 0.0}, "wavenumbers_per_cm": "123, 862, 914", "partial_volume_Å³": 6.4, "estimated_change_at_a_relaxed_volume_eV": -0.05, "host's_largest_move_Å": "Ta 0.50", "without_the_guest": "the glass relaxes back", "atoms_near": "C 1.03 0.39 -0.85; Ta -0.21 -1.38 -1.45; Ta 0.39 1.56 1.27; Ta -1.05 -1.13 1.72; C -1.92 0.92 1.34; C 0.15 -2.48 0.45; Ta -0.07 1.75 -2.17; C 2.36 0.74 1.52; C -2.34 -1.48 -1.35; C -0.51 3.11 -0.23; C -2.55 -1.88 0.02; Ta 1.76 -1.29 2.31; Ta 2.81 1.48 -0.56; C 0.36 0.40 3.30; Ta -2.51 2.27 -0.26"}, "total_energies_over_the_lowest_site's_on_the_searches'_settings_eV": {"an_even_sample_of_the_places": [["1 C, 5 Ta", 1.34], ["1 C, 5 Ta", 1.85], ["1 C, 5 Ta", 1.89], ["1 C, 4 Ta", 2.56], ["1 C, 5 Ta", 2.13], ["1 C, 4 Ta", 3.04], ["1 C, 4 Ta", 3.35], ["2 C, 4 Ta", 3.3], ["2 C, 4 Ta", 2.87], ["2 C, 4 Ta", 3.6]], "one_period_of_the_chain": [{"from": "1 C, 4 Ta", "site_eV": 2.98, "jump_Å": 1.4, "through": "1 C, 3 Ta", "converged_saddle_eV": 3.04}, {"from": "1 C, 4 Ta", "site_eV": 2.54, "jump_Å": 1.3, "through": "1 C, 3 Ta", "top_eV": 2.83}, {"from": "1 C, 5 Ta", "site_eV": 2.26, "jump_Å": 1.6, "through": "1 C, 5 Ta", "rough_path's_top_eV": 2.63}, {"from": "1 C, 4 Ta", "site_eV": 2.13, "jump_Å": 0.7, "through": "1 C, 3 Ta", "top_eV": 2.37}, {"from": "1 C, 4 Ta", "site_eV": 2.19, "jump_Å": 2.6, "through": "1 C, 3 Ta", "rough_path's_top_eV": 2.88}, {"from": "4 Ta", "site_eV": 1.91, "jump_Å": 1.4, "through": "4 Ta", "top_eV": 2.92}, {"from": "5 Ta", "site_eV": 2.65, "jump_Å": 0.2, "through": "1 C, 5 Ta", "top_eV": 2.61}, {"from": "1 C, 5 Ta", "site_eV": 1.85, "jump_Å": 1.0, "through": "1 C, 5 Ta", "top_eV": 2.3}, {"from": "1 C, 4 Ta", "site_eV": 2.25, "jump_Å": 0.5, "through": "1 C, 5 Ta", "top_eV": 2.48}, {"from": "2 C, 5 Ta", "site_eV": 2.37, "jump_Å": 0.4, "through": "2 C, 5 Ta", "top_eV": 2.4}, {"from": "2 C, 5 Ta", "site_eV": 1.93, "jump_Å": 1.5, "through": "2 C, 3 Ta", "top_eV": 2.76}, {"from": "2 C, 4 Ta", "site_eV": 2.71, "jump_Å": 1.3, "through": "2 C, 5 Ta", "top_eV": 3.0}, {"from": "2 C, 5 Ta", "site_eV": 1.85, "jump_Å": 1.7, "through": "1 C, 3 Ta", "top_eV": 2.51}, {"from": "1 C, 5 Ta", "site_eV": 2.26, "jump_Å": 0.1, "through": "1 C, 5 Ta", "top_eV": 2.29}, {"from": "1 C, 5 Ta", "site_eV": 1.56, "jump_Å": 0.3, "saddle": "none on the potential"}, {"from": "1 C, 5 Ta", "site_eV": 1.83, "jump_Å": 1.5, "through": "1 C, 4 Ta", "top_eV": 2.81}, {"from": "1 C, 4 Ta", "site_eV": 2.65, "jump_Å": 1.6, "through": "1 C, 5 Ta", "top_eV": 2.82}, {"from": "1 C, 6 Ta", "site_eV": 0.8, "jump_Å": 0.6, "through": "1 C, 6 Ta", "top_eV": 0.98}, {"from": "1 C, 7 Ta", "site_eV": 0.98, "jump_Å": 1.0, "through": "1 C, 4 Ta", "top_eV": 2.53}, {"from": "1 C, 6 Ta", "site_eV": 0.79, "jump_Å": 1.6, "through": "1 C, 4 Ta", "top_eV": 1.8}, {"from": "6 Ta", "site_eV": 1.46, "jump_Å": 1.1, "through": "1 C, 5 Ta", "top_eV": 2.86}, {"from": "1 C, 5 Ta", "site_eV": 2.65, "jump_Å": 1.4, "through": "1 C, 5 Ta", "top_eV": 2.91}, {"from": "1 C, 5 Ta", "site_eV": 2.6, "jump_Å": 1.4, "through": "1 C, 4 Ta", "top_eV": 3.01}, {"from": "2 C, 4 Ta", "site_eV": 2.83, "jump_Å": 1.1, "through": "1 C, 4 Ta", "top_eV": 3.07}, {"from": "2 C, 5 Ta", "site_eV": 2.26, "jump_Å": 1.4, "through": "2 C, 5 Ta", "top_eV": 2.72}, {"from": "2 C, 3 Ta", "site_eV": 1.9, "jump_Å": 0.9, "through": "2 C, 3 Ta", "top_eV": 2.38}, {"from": "2 C, 3 Ta", "site_eV": 2.0, "jump_Å": 2.2, "through": "1 C, 3 Ta", "rough_path's_top_eV": 2.28}, {"from": "1 C, 4 Ta", "site_eV": 1.86, "jump_Å": 0.9, "through": "1 C, 5 Ta", "top_eV": 2.52}, {"from": "2 C, 5 Ta", "site_eV": 2.42, "jump_Å": 0.3, "through": "1 C, 5 Ta", "top_eV": 2.79}, {"from": "1 C, 5 Ta", "site_eV": 2.85, "jump_Å": 1.3, "through": "1 C, 4 Ta", "top_eV": 3.21}]}}}, "cell 3": {"search": "On the potential, 220 starts, 100 shakes of the lower sites and 740 rough paths gave sites at 156 places over 1 Å apart, and 63 saddles. No saddles were found to join 19 of the paths that were refined, which count by their highest points.", "solution_energy_eV": {"r²SCAN": -0.11, "PBEsol": -0.11, "RPBE": -0.01}, "activation_energy_of_permeation_eV": {"r²SCAN": 2.86, "PBEsol": 2.78, "RPBE": 2.69}, "activation_energy_of_diffusion_eV": {"r²SCAN": 2.97, "PBEsol": 2.89, "RPBE": 2.71}, "r²SCAN": {"lowest_site": {"neighbours_Å": "Ta 2.12, Ta 2.16, Ta 2.27, Ta 2.29, Ta 2.34", "charge_e": -1.74, "cell's_moment_μB": {"with_the_guest": 0.0, "glass_alone": 0.0}, "wavenumbers_per_cm": "409, 465, 689", "partial_volume_Å³": 2.0, "estimated_change_at_a_relaxed_volume_eV": -0.01, "host's_largest_move_Å": "Ta 0.20", "without_the_guest": "the glass relaxes back", "atoms_near": "Ta -0.62 -1.62 1.22; Ta 0.40 2.08 -0.39; Ta 1.60 -1.13 -1.15; Ta -1.08 -0.59 -1.93; Ta -2.09 0.82 0.64; C 1.51 1.59 1.44; C -2.44 -1.16 -0.47; Ta -0.10 0.89 2.82; C 1.10 -1.19 2.72; Ta 2.64 -0.11 1.80; C -0.17 -2.48 -2.07; C -1.75 2.79 -0.44; C 2.73 0.65 -1.80"}, "highest_saddle": {"neighbours_Å": "Ta 2.03, Ta 2.04, Ta 2.05, C 2.06, Ta 2.15", "charge_e": -1.4, "cell's_moment_μB": {"with_the_guest": 0.0, "glass_alone": 0.0}, "wavenumbers_per_cm": "144i, 668, 786", "partial_volume_Å³": 8.4, "estimated_change_at_a_relaxed_volume_eV": -0.09, "host's_largest_move_Å": "Ta 0.36", "without_the_guest": "the glass relaxes back", "atoms_near": "Ta -1.19 -1.33 -0.98; Ta -1.36 1.22 0.89; Ta 1.63 -1.06 0.66; C 0.53 0.48 1.93; Ta 0.96 1.36 -1.37; C 0.15 2.74 0.11; C 2.61 0.84 -0.15; C 0.93 -2.61 -0.71; C -2.87 0.09 -0.28; C -1.53 -2.58 0.75; Ta 1.72 2.15 1.43; Ta -2.30 1.15 -2.05; C 1.47 -0.25 -2.97"}, "total_energies_over_the_lowest_site's_on_the_searches'_settings_eV": {"an_even_sample_of_the_places": [["1 C, 4 Ta", 1.28], ["1 C, 5 Ta", 1.47], ["2 C, 4 Ta", 1.88], ["2 C, 5 Ta", 1.81], ["2 C, 3 Ta", 2.31], ["1 C, 5 Ta", 2.17], ["1 C, 4 Ta", 3.06], ["1 C, 4 Ta", 3.13], ["1 C, 5 Ta", 3.62], ["1 C, 4 Ta", 4.15]], "one_period_of_the_chain": [{"from": "5 Ta", "site_eV": 1.26, "jump_Å": 1.6, "through": "1 C, 4 Ta", "converged_saddle_eV": 2.93}, {"from": "1 C, 3 Ta", "site_eV": 2.27, "jump_Å": 1.1, "through": "1 C, 4 Ta", "top_eV": 2.76}, {"from": "2 C, 4 Ta", "site_eV": 1.97, "jump_Å": 0.8, "through": "1 C, 4 Ta", "top_eV": 2.42}, {"from": "2 C, 4 Ta", "site_eV": 2.13, "jump_Å": 1.4, "through": "1 C, 3 Ta", "rough_path's_top_eV": 2.88}, {"from": "2 C, 3 Ta", "site_eV": 2.31, "jump_Å": 1.1, "through": "2 C, 3 Ta", "top_eV": 3.16}, {"from": "2 C, 5 Ta", "site_eV": 3.03, "jump_Å": 1.1, "through": "2 C, 5 Ta", "top_eV": 2.97}, {"from": "2 C, 4 Ta", "site_eV": 2.29, "jump_Å": 1.5, "through": "1 C, 5 Ta", "rough_path's_top_eV": 2.8}, {"from": "1 C, 6 Ta", "site_eV": 2.07, "jump_Å": 1.5, "through": "1 C, 5 Ta", "top_eV": 2.44}, {"from": "1 C, 4 Ta", "site_eV": 1.75, "jump_Å": 1.7, "through": "1 C, 4 Ta", "top_eV": 2.43}, {"from": "1 C, 6 Ta", "site_eV": 1.43, "jump_Å": 0.9, "through": "2 C, 5 Ta", "top_eV": 2.13}, {"from": "1 C, 4 Ta", "site_eV": 1.53, "jump_Å": 1.3, "through": "1 C, 3 Ta", "top_eV": 2.28}, {"from": "1 C, 4 Ta", "site_eV": 1.94, "jump_Å": 1.2, "through": "1 C, 3 Ta", "top_eV": 2.21}, {"from": "1 C, 4 Ta", "site_eV": 1.2, "jump_Å": 1.4, "through": "2 C, 5 Ta", "top_eV": 2.15}, {"from": "1 C, 4 Ta", "site_eV": 1.28, "jump_Å": 1.9, "through": "1 C, 5 Ta", "top_eV": 3.15}, {"from": "1 C, 5 Ta", "site_eV": 2.87, "jump_Å": 1.6, "through": "1 C, 4 Ta", "converged_saddle_eV": 2.85}, {"from": "1 C, 4 Ta", "site_eV": 2.13, "jump_Å": 1.4, "through": "1 C, 4 Ta", "top_eV": 2.53}]}}}}, "doubts": ["The chain is one on which the added C atom itself travels. Trading places with the host's own C wasn't searched, and may be easier.", "Some of these results are doubtful; see the notes after them."], "notes_on_the_results": {"doubts": ["In cell 1, some or all of the glass's moves at the lowest site lead, without the guest, to a state 0.25 eV lower in r²SCAN. That energy counts from the lower glass, and the values that rest on it are unsure by as much.", "In cell 1, the guest at another site set off a fall of the glass's own, of 0.49 eV in r²SCAN on the searches' settings, so this cell isn't fully settled. Counted from that lower glass, the site was less deep. That glass's own saddles weren't calculated, so the activation energies are unsure by about as much as the fall.", "In cell 1, at the lowest site one of the host's C atoms has moved 2.1 Å, to another place. The search can miss lower sites of that sort, and the way to this one wasn't calculated.", "In cell 1, a site of the chain moved over 1 Å from all its sites when DFT relaxed it, so the chain may not join there as it does on the potential."]}, "run_times": ["r²SCAN relaxation of the glass alone, in VASP, 3 runs (112 atoms): 308 to 386 s each on 16 vCPUs (AMD EPYC, Intel Xeon).", "a map of the guest's sites and hops on the learned potential PET-MAD-S 1.6, 3 runs (113 atoms): 4,992 to 6,071 s each on 32 vCPUs (AMD EPYC, Intel Xeon).", "r²SCAN single points, relaxations and vibrations at the guest's sites, in VASP, 4 runs (113 atoms): 260 to 1,778 s each on 32 vCPUs (AMD EPYC, Intel Xeon).", "final r²SCAN single point without spin, in VASP, 10 runs (112 to 113 atoms): 535 to 1,274 s each on 32 vCPUs (AMD EPYC, Intel Xeon).", "final r²SCAN single point with spin, in VASP, 3 runs (112 atoms): 1,520 to 1,691 s each on 32 vCPUs (AMD EPYC, Intel Xeon).", "r²SCAN single points with and without spin, in VASP, 7 runs (112 to 113 atoms): 360 to 1,136 s each on 16 vCPUs (AMD EPYC, Intel Xeon).", "final PBEsol single point without spin, in VASP, 10 runs (112 to 113 atoms): 271 to 431 s each on 32 vCPUs (AMD EPYC, Intel Xeon).", "final RPBE single point without spin, in VASP, 10 runs (112 to 113 atoms): 312 to 463 s each on 32 vCPUs (AMD EPYC, Intel Xeon).", "r²SCAN relaxation of the glass with its guest taken out, in VASP, 8 runs (112 atoms): 356 to 915 s each on 16 vCPUs (AMD EPYC, Intel Xeon).", "r²SCAN single points, saddles and vibrations along the guest's chains of hops, in VASP, 3 runs (113 atoms): 4,044 to 7,157 s each on 32 vCPUs (AMD EPYC).", "r²SCAN single points of the guest's gas or crystal, in VASP (2 atoms): 66 s on 16 vCPUs (AMD EPYC).", "PBEsol single points of the guest's gas or crystal, in VASP (2 atoms): 42 s on 16 vCPUs (AMD EPYC).", "RPBE single points of the guest's gas or crystal, in VASP (2 atoms): 51 s on 16 vCPUs (AMD EPYC)."]}